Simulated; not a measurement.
{"formula": "BiFeO3", "space_group": "R3c", "property": "electric field gradients and quadrupole couplings", "method": {"name": "r²SCAN+U (U = 2.5 eV on Fe)", "program": "dft", "known_error": "In our tests on 74 crystals, none a known magnet or with a U, 83 quadrupole couplings lay typically 10% from the measured ones, but small ones can be far off, and in four salts with nearly degenerate d orbitals Fe's Mössbauer splittings were mostly 1.6 to 3 times too large."}, "notes": ["The gradients are for atoms at rest. Vzz is the tensor's principal value of largest size. A coupling is the size of eQVzz/h, for the isotope's tabulated quadrupole moment Q (Stone, IAEA, INDC(NDS)-0833, 2021, and for Bi arXiv:2503.19488). The gradients are calculated with harder PAW data than usual, which can change the gradients at elements other than Bi by about a tenth.", "Spin–orbit coupling is left out, which can move the gradients at and beside Bi. In our tests it moved some heavy elements' by next to nothing, and Bi's in Bi₂Se₃ by over half.", "The gradients are those of the magnetic state, whose order, uneven filling of the orbitals or slight distortion can give a site a gradient or an asymmetry that the structure's symmetry forbids. Where it makes a site's atoms differ, the largest is given. An NQR line leaves out the hyperfine field of that order, which would split it.", "The remaining notes are on the crystal's structure and ground state.", "In our tests on oxides, the gap in r²SCAN with a U missed measured ones by 0.5 eV on average, and was about as often too wide as too narrow.", "r²SCAN+U can choose the wrong magnetic order, or give one to a crystal that really has none."], "structure": {"cell": {"a": 5.586, "c": 13.906}, "sites": [["Bi", "6a", 0, 0, 0], ["Fe", "6a", 0, 0, 0.2207], ["O", "18b", 0.1094, 0.352, 0.2854]], "relaxed_in": "r²SCAN+U (U = 2.5 eV on Fe)", "starting_structure": "a measured one from the Crystallography Open Database"}, "values": {"sites": {"Bi": {"Vzz_1e21_V_per_m2": -32.8, "asymmetry": 0.0, "Vzz_axis": "along c", "isotope": "209Bi", "quadrupole_coupling_size_MHz": 335, "highest_NQR_line_MHz": 55.8}, "Fe": {"Vzz_1e21_V_per_m2": 2.56, "asymmetry": 0.0}, "O": {"Vzz_1e21_V_per_m2": -3.49, "asymmetry": 0.23, "isotope": "17O", "quadrupole_coupling_size_MHz": 2.16, "highest_NQR_line_MHz": 0.641}}}, "ground_state": {"method": "r²SCAN+U", "program": "dft", "energy_above_hull_meV_per_atom": 4, "magnetic_order": "antiferromagnetic"}, "notes_on_the_results": {"notes": ["By Löwdin's projections, Bi's p orbital along the axis of Vzz holds 0.61 electrons, and the two across it 0.53 each on average. These counts move charge from anions to cations, so they compare only between sites with like neighbours, and to about 0.03 electron. So small an imbalance says little about the gradient."]}, "run_times": {"this_property": ["r²SCAN+U single point with electric field gradients (10 atoms, 7×7×7 k-mesh, spin-polarised, 800 eV cutoff): 46 s on 16 vCPUs (AMD EPYC).", "r²SCAN+U single point (10 atoms, 7×7×7 k-mesh, spin-polarised): 23 s on 16 vCPUs (Intel Xeon).", "Together these used 18 vCPU-minutes."]}}